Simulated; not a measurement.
{"conductor": "RuAl (CsCl type)", "space_group": "Pm-3m (221)", "shape": "a free-standing wire along [110]", "atoms_in_the_bare_cut's_repeat": "Al4Ru4", "nominal_diameter_nm_at_r²SCAN's_lattice": 0.57, "series": ["The wires of RuAl (CsCl type) along [110]"], "about": "The ballistic conductance counts the channels that are open along the current, with the atoms at rest. It's the most that this perfect periodic structure could pass, with ideal contacts, and isn't a resistivity: a real line conducts far less once it's longer than a mean free path, and roughness can scatter its surface's states most.", "method": "Plane-wave PAW DFT in VASP, in r²SCAN, PBEsol, RPBE and PBEsol+SOC, at 450 eV, with the datasets Al and Ru_pv, about 11 Å of vacuum and no dipole correction. The structure is r²SCAN's, and in PBEsol and RPBE it's scaled evenly to that method's own bulk volume, without being relaxed again. PBEsol+SOC adds spin–orbit coupling to PBEsol's converged potential from a run with no spin, without further self-consistency. The self-consistent run, which gives the work function, has a Gaussian smearing of 0.06 eV, and k-points that span 60 Å or more. In its fixed potential we took the bands and their slopes at 60 k-points in r²SCAN, on a mesh that is 4 times as fine near the Fermi level. Our own script then continued each level linearly across its cell of that mesh, found the chemical potential at 300 K, and averaged the number of open channels over the electrons' energies. The bulk's values are calculated likewise, along the same direction. The nominal diameter and cross-section are those of a cylinder that holds the conductor's atoms at the bulk's mean volume for an atom. The excess energy is at 0 K, over as much of the bulk crystal as its atoms make. 1 fΩ m² is 10⁻¹⁵ Ω m², and one quantum is 77.5 µS.", "structure_found_by": "Of the round cuts of about this diameter through the crystal, we took the one that breaks the fewest bonds for its girth and keeps near the formula, by a count of bonds and not by DFT. It keeps r²SCAN's bulk lattice along its axis, in the shortest repeat. PBEsol relaxed all its atoms, both as cut and from a shaken start with no symmetry. The shaken one ended no lower, to within 5 meV, so r²SCAN then relaxed the other. Longer repeats and other packings weren't searched, so it needn't be the lowest form, and a real wire might reconstruct or break up. r²SCAN's relaxation has 0.1 eV of smearing, and k-points that span 40 Å or more. With those it also tried a start with parallel moments and one with mixed signs. The cell is 0.027 eV lower with moments, so it was relaxed again with them, and the other methods start from those. Each method's final run also started from larger moments, whose state is taken, with no further relaxation, if it's over 3 meV lower. r²SCAN was also searched again with its final run's settings, from parallel and mixed moments, and the lowest settled state is taken if it's over 3 meV lower, in that method alone and with no further relaxation. Another magnetic order may be lower still.", "tests": "Our sums gave free electrons' exact conductance within 1% in one, two and three dimensions, but they can miscount at a node or a small gap, usually upwards, unless the mesh there is very fine. Several metals' bulk conductances are within about 1% of those that a second code, our DFT code, gave by another method, and CoSi's and CuAl2's within 3%. A finer mesh moved most tested bulks' by at most about 1%. In six wires, of Cu, Ru, Mo, NiAl, CoSi and NbAs, a cutoff of 600 eV, 5 Å more vacuum or denser k-points in the self-consistent run moved r²SCAN's conductance by at most 1.3%, its excess energy by 0.2% and its work function by 0.09 eV (2%). Two other settings matter more. ", "lab_check": "The conductance hasn't been checked against measurements. The work functions missed our check, on 24 clean faces of ten elements, in films of 1.5 nm or more, against Derry, Kern and Worth's recommended values (as arXiv:1902.07811 quotes them). On average r²SCAN's were 0.28 eV (5.9%) off, PBEsol's 0.20 eV (4.2%) and RPBE's 0.41 eV (8.7%), mostly too low, where our mark was 5%. Their changes between faces were 38 to 43% off, against a mark of 35%, though about 89% had the right sign.", "doubts": ["Some of these results are doubtful; see the notes after them."], "results": {"r²SCAN": {"ballistic_conductance_along": {"[110]": {"in_quanta_of_2e2_over_h": 2.81, "per_area_of_the_cross_section_per_fOhm_m2": 0.865, "the_bulk's_per_fOhm_m2": 1.36, "over_the_bulk's": 0.635, "quanta_with_the_chemical_potential_shifted_by_eV": {"-0.2": 2.1, "-0.1": 1.9, "+0.1": 3.24, "+0.2": 3.81}, "percent_in_the_up_spin": 64, "conductivity_over_the_bulk's_if_all_states_had_one_lifetime": 0.389}}, "the_bulk's_density_of_states": 0.773, "work_function_eV": 4.2, "excess_energy_eV_per_atom": 1.647, "excess_energy_per_nominal_surface_J_m2": 2.81}, "PBEsol": {"lengths_scaled_by": 0.9978, "ballistic_conductance_along": {"[110]": {"in_quanta_of_2e2_over_h": 2.11, "per_area_of_the_cross_section_per_fOhm_m2": 0.654, "the_bulk's_per_fOhm_m2": 1.37, "over_the_bulk's": 0.477, "quanta_with_the_chemical_potential_shifted_by_eV": {"-0.2": 2.0, "-0.1": 1.86, "+0.1": 3.39, "+0.2": 3.51}, "percent_in_the_up_spin": 47, "conductivity_over_the_bulk's_if_all_states_had_one_lifetime": 0.163}}, "density_of_states_at_the_chemical_potential_per_eV_and_atom_of_the_conductor": 1.15, "the_bulk's_density_of_states": 0.794, "work_function_eV": 4.29, "excess_energy_eV_per_atom": 1.698, "excess_energy_per_nominal_surface_J_m2": 2.91, "moments_in_the_atoms'_spheres_muB": {"least": 0.0, "most": 0.06, "sum": 0.2}, "another_state_of_the_spins": {"from": "larger starting moments", "the_cell's_energy_over_the_state_above_eV": 0.003, "moments_muB": {"least": 0.0, "most": 0.15, "sum": 0.46}}}, "RPBE": {"lengths_scaled_by": 1.0125, "ballistic_conductance_along": {"[110]": {"in_quanta_of_2e2_over_h": 2.86, "per_area_of_the_cross_section_per_fOhm_m2": 0.858, "the_bulk's_per_fOhm_m2": 1.33, "over_the_bulk's": 0.646, "quanta_with_the_chemical_potential_shifted_by_eV": {"-0.2": 1.81, "-0.1": 1.55, "+0.1": 3.25, "+0.2": 3.6}, "percent_in_the_up_spin": 63, "conductivity_over_the_bulk's_if_all_states_had_one_lifetime": 0.333}}, "density_of_states_at_the_chemical_potential_per_eV_and_atom_of_the_conductor": 0.889, "the_bulk's_density_of_states": 0.855, "work_function_eV": 4.11, "excess_energy_eV_per_atom": 1.425, "excess_energy_per_nominal_surface_J_m2": 2.38, "moments_in_the_atoms'_spheres_muB": {"most": 0.27, "sum": 0.74}}, "PBEsol+SOC": {"lengths_scaled_by": 0.9978, "ballistic_conductance_along": {"[110]": {"in_quanta_of_2e2_over_h": 2.04, "per_area_of_the_cross_section_per_fOhm_m2": 0.63, "the_bulk's_per_fOhm_m2": 1.34, "over_the_bulk's": 0.472, "quanta_with_the_chemical_potential_shifted_by_eV": {"-0.2": 2.0, "-0.1": 1.92, "+0.1": 3.31, "+0.2": 3.02}, "conductivity_over_the_bulk's_if_all_states_had_one_lifetime": 0.155}}, "density_of_states_at_the_chemical_potential_per_eV_and_atom_of_the_conductor": 1.21, "the_bulk's_density_of_states": 0.787}}, "agreement_on_the_conductance_per_area": {"[110]": {"range_across_methods_as_percent_of_their_mean": 31, "it_is": "below the bulk's in every method"}}, "inside_the_wire": {"about": "In r²SCAN. The shares of the conductance along [110] weigh each state by its projections on the atoms' spheres, which favour d orbitals.", "a_bond_joins_atoms_of_the_ideal_cut_within_A": 3.1, "percent_of_the_bulk's_bonds_lost": 46, "mean_change_in_a_bond's_length_percent": -3.3, "widest_distance_across_between_nuclei_A": 4.5, "percent_of_atoms_that_lost_a_bond": 100, "percent_of_the_conductance_on_those": 100}, "structure_in_r²SCAN": {"repeat_A": [[4.2186, 0.0, 0.0]], "currents'_directions": {"[110]": [1.0, 0.0, 0.0]}, "atoms_A": [["Ru", 0.0, 2.874, 6.184], ["Al", 2.109, 2.797, 7.482], ["Ru", 2.109, 5.076, 6.185], ["Al", 0.0, 5.153, 7.483], ["Ru", 0.0, 3.385, 9.039], ["Al", 2.109, 3.048, 4.833], ["Ru", 2.109, 4.564, 9.04], ["Al", 0.0, 4.903, 4.833]]}, "notes_on_the_results": {"doubts": ["It has moments in r²SCAN, unlike the bulk in these runs. r²SCAN tends to overestimate a metal's moments, so they may be too large or spurious.", "The methods differ by over half on the largest moment, which is part of their spread.", "Its moments gain only 27 meV, on few k-points, and weren't checked on denser ones, which removed some such gains in other wires.", "PBEsol's state has some spin, which PBEsol+SOC leaves out, so their difference needn't have the size, or even the sign, of spin–orbit coupling's own effect.", "In PBEsol and PBEsol+SOC the conductance changes by over half within 0.1 eV of the chemical potential, so a small error in the levels would move it much.", "In PBEsol two starts ended in different states of the spins. "]}, "run_times": ["r²SCAN relaxation of a bulk crystal, in VASP (2 atoms): 20 s on 16 vCPUs (AMD EPYC).", "r²SCAN bands of a bulk crystal, in VASP (2 atoms): 431 s on 16 vCPUs (Intel Xeon).", "PBEsol relaxation of a bulk crystal, in VASP, 2 runs (2 atoms): 6 to 12 s each on 16 vCPUs (AMD EPYC, Intel Xeon).", "PBEsol bands of a bulk crystal, in VASP (2 atoms): 132 s on 16 vCPUs (Intel Xeon).", "RPBE relaxation of a bulk crystal, in VASP, 2 runs (2 atoms): 7 to 16 s each on 16 vCPUs (AMD EPYC).", "RPBE bands of a bulk crystal, in VASP (2 atoms): 176 s on 16 vCPUs (Intel Xeon).", "PBEsol bands with spin–orbit coupling of a bulk crystal, in VASP (2 atoms): 924 s on 16 vCPUs (AMD EPYC).", "PBEsol relaxation of a wire, in VASP, 2 runs (8 atoms): 120 to 193 s each on 16 vCPUs (AMD EPYC, Intel Xeon).", "r²SCAN relaxation of a wire, in VASP, 2 runs (8 atoms): 251 to 305 s each on 16 vCPUs (AMD EPYC, Intel Xeon).", "r²SCAN single point of a wire, in VASP, 5 runs (8 atoms): 177 to 409 s each on 16 vCPUs (AMD EPYC, Intel Xeon).", "r²SCAN bands of a wire, in VASP (8 atoms): 1,191 s on 16 vCPUs (Intel Xeon).", "r²SCAN single point of a bulk crystal, in VASP (2 atoms): 220 s on 16 vCPUs (AMD EPYC).", "PBEsol bands of a wire, in VASP (8 atoms): 426 s on 16 vCPUs (AMD EPYC).", "PBEsol single point of a wire, in VASP (8 atoms): 84 s on 16 vCPUs (AMD EPYC).", "PBEsol single point of a bulk crystal, in VASP (2 atoms): 64 s on 16 vCPUs (AMD EPYC).", "RPBE bands of a wire, in VASP (8 atoms): 783 s on 16 vCPUs (AMD EPYC).", "RPBE single point of a wire, in VASP (8 atoms): 79 s on 16 vCPUs (AMD EPYC).", "RPBE single point of a bulk crystal, in VASP (2 atoms): 84 s on 16 vCPUs (AMD EPYC).", "PBEsol bands with spin–orbit coupling of a wire, in VASP (8 atoms): 699 s on 16 vCPUs (AMD EPYC)."]}